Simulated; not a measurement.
{"material": "amorphous SiO₂/largely crystalline HfO₂ with an oxide layer of 50% Al and 50% In", "family": "dipole layers between amorphous silica and largely crystalline hafnia", "design": {"dopant": "Al", "codopant": "In", "share": 50}, "added_cations_1e14_per_cm2": {"Al": 3.63, "In": 3.63}, "method": "Learned potentials made this structure. NEP89 quenched the two films, and PET-MAD relaxed them, and then, with every mass set to 25 u, melted the middle of the stack at 5000 K, held it at 3200 K for 4.5 ps, cooled it to 1400 K in 9 ps and then to 100 K, and relaxed it. r²SCAN at 500 eV (PAW, Γ point, dipole correction) then relaxed it for up to 12 steps, towards 0.12 eV/Å. Atoms tagged 0 stayed where the potentials put them, and those tagged 2 moved as one body. The undoped stacks' and crystalline oxides' values were calculated beforehand in the DFT code, with the same PAW files. A threshold shift is the vacuum step of a blank, which is the same stack with a layer of HfO₂, less this stack's.", "check_against_measurements": "This method missed its check: for six elements, differences between mean shifts were 0.32 V off, where 0.25 was allowed and predicting no change gives 0.44. That supports a large change's direction, and not its size. The other quantities are unchecked. Measured with Al alone, in other stacks: +40 mV for each 10¹⁴/cm² (Suarez-Segovia et al., IEEE Electron Device Letters), and +0.12 V for 0.56 nm of its oxide (Zheng et al., IEEE Transactions on Electron Devices, 2022). No measured shift was compared for In.", "limits": "There is no silicon channel, gate metal or fixed charge, and the layer was put at the interface by hand. The potentials have no explicit long-range electrostatics. PET-MAD's energies favour large dipoles more than r²SCAN's do, so it probably exaggerates differences between layers. The slab's free faces can set its gap. The melt's height is fixed by an assumed volume for each oxide, which the added thickness mostly repeats.", "note": "This is one small glass. Its step scatters from glass to glass by 0.6 to 1.2 V, depending on the layer, so only the mean of many is a prediction. A state's shares are as the DFT code divides it among the atoms, and another division would give other shares.", "zero_of_the_shifts": "The blank only adds HfO₂ to HfO₂, which should shift nothing, yet its vacuum step lies 0.26 ± 0.05 V from that of the stack with no layer, for an unknown cause. So the zero of these shifts is unsure by about that much, and those from the blank were mostly more negative than the measured ones.", "threshold_shift_of_all_cells_V": {"mean": 0.037, "standard_error": 0.075, "cells": 128, "mean_from_the_stack_with_no_layer": 0.302}, "r2SCAN": {"vacuum_step_hafnia_less_silica_eV": -1.069, "slab_gap_eV": 3.171, "highest_filled_state_shares": {"Si": 0.0, "O": 0.95, "Hf": 0.05, "Al": 0.0, "In": 0.0}, "lowest_empty_state_shares": {"Si": 0.03, "O": 0.55, "Hf": 0.07, "Al": 0.02, "In": 0.32}, "threshold_shift_V": -0.715, "largest_force_left_eV_per_angstrom": 0.117, "dopants": {"Al": {"effective_coordination_number": 3.91, "oxygen_bond_angstrom": 1.752, "share_of_its_oxygens_on_Si": 0.43, "share_of_its_oxygens_on_Hf": 0.64}, "In": {"effective_coordination_number": 4.97, "oxygen_bond_angstrom": 2.183, "share_of_its_oxygens_on_Si": 0.33, "share_of_its_oxygens_on_Hf": 0.71}}, "Si_O_Si_bridges": 42, "oxygens_on_one_Si": 12, "O_O_bonds": 0}, "structure_from_the_learned_potentials": {"cell_angstrom": [10.5, 10.5, 29.0], "elements": "Si Si Si O O Si O Si O O O O O Si O Si O Si O O O Si O O Si O O O O O Si Si Si O Si Si O Si O O O O Si O Si O O O O O Si Si O O O Si Si O O O Si O O Si O O O O O O O O O O Hf O Hf Hf Hf O O Hf O O O O O O Hf Hf O Hf Hf O O Hf Hf O O Hf Hf Hf O O O Hf O Hf O Hf Hf O O O O O Hf O O Hf O O O O O O O O O O Hf O O O O O Hf O O Hf O O O Hf O Al Al O O In O O Al In O Al O In In O O O O O", "tags": "01111111100001010101110111110010001100111110011111000000000100001001011121112222112112211221212212122121211122121112112211112121121122212122222111111111111111111111", "positions_angstrom": [[6.223, 4.49, 6.643], [6.377, 4.714, 9.626], [8.262, 2.627, 10.536], [4.808, 3.198, 12.226], [5.87, 5.622, 12.697], [1.138, 5.52, 10.996], [0.883, 5.044, 9.46], [0.16, 6.286, 13.57], [10.363, 5.748, 12.062], [4.187, 0.811, 5.992], [7.568, 8.087, 6.094], [6.368, 3.982, 8.171], [7.666, 4.291, 5.895], [2.599, 5.299, 15.04], [9.73, 7.758, 7.575], [4.734, 1.587, 12.088], [4.166, 2.169, 8.187], [8.299, 7.849, 13.897], [9.373, 4.705, 7.829], [8.484, 2.035, 12.036], [3.323, 1.13, 12.726], [1.983, 0.303, 12.246], [4.89, 8.663, 6.447], [7.66, 5.599, 16.114], [6.639, 6.646, 11.674], [7.324, 5.819, 10.436], [5.571, 7.694, 11.042], [8.252, 1.518, 9.376], [3.679, 10.112, 8.286], [10.27, 10.38, 7.303], [7.47, 0.1, 9.444], [9.988, 9.17, 8.317], [6.169, 7.696, 6.903], [6.127, 0.39, 8.468], [5.092, 7.336, 9.537], [5.161, 4.304, 13.353], [9.416, 6.224, 5.546], [9.2, 7.764, 6.04], [9.57, 3.494, 10.174], [1.884, 4.312, 11.772], [1.743, 10.124, 13.717], [9.207, 6.54, 14.276], [2.108, 8.434, 10.016], [8.571, 9.499, 8.994], [10.389, 3.931, 8.842], [3.574, 7.924, 9.38], [7.245, 10.281, 11.023], [6.831, 3.414, 10.526], [1.655, 7.068, 10.783], [7.717, 7.561, 12.423], [9.216, 4.729, 6.199], [3.746, 9.859, 6.666], [6.428, 7.874, 8.526], [5.076, 3.48, 6.037], [2.205, 9.547, 6.125], [0.645, 10.102, 5.97], [0.906, 2.618, 6.3], [0.977, 9.071, 8.937], [0.717, 1.18, 5.498], [5.026, 5.675, 9.487], [3.995, 2.358, 6.566], [5.842, 6.102, 6.605], [2.51, 2.918, 6.174], [4.596, 0.791, 8.949], [4.626, 1.062, 10.544], [0.59, 2.769, 7.92], [10.373, 3.712, 5.623], [2.272, 9.662, 11.109], [10.183, 8.895, 5.274], [2.628, 4.573, 16.52], [5.895, 0.948, 13.054], [2.748, 6.876, 15.144], [9.78, 4.696, 21.903], [8.269, 3.415, 19.471], [7.796, 0.414, 12.845], [0.844, 7.7, 13.661], [1.031, 0.562, 22.196], [6.28, 8.47, 23.293], [2.776, 3.223, 23.296], [6.28, 9.944, 21.904], [2.874, 6.662, 17.917], [9.71, 2.161, 19.584], [6.28, 1.971, 21.711], [10.046, 3.545, 17.309], [1.104, 6.431, 19.992], [4.528, 1.927, 23.668], [1.03, 1.932, 23.669], [3.687, 3.581, 18.851], [4.368, 5.189, 18.051], [9.78, 3.225, 23.296], [2.781, 9.946, 21.91], [9.682, 7.281, 19.629], [6.277, 3.222, 23.295], [0.674, 9.892, 16.008], [1.03, 7.18, 23.669], [9.783, 8.474, 23.298], [4.438, 10.389, 18.066], [2.78, 1.974, 21.71], [7.703, 3.079, 16.522], [4.53, 0.56, 22.195], [4.528, 5.808, 22.189], [8.037, 9.906, 18.564], [6.283, 7.22, 21.706], [4.491, 6.12, 19.963], [8.026, 1.927, 23.667], [0.83, 10.228, 18.016], [0.98, 3.364, 19.539], [2.634, 2.082, 19.593], [8.031, 7.177, 23.662], [1.029, 5.813, 22.193], [6.394, 7.23, 19.543], [1.026, 4.374, 23.722], [9.862, 8.884, 18.417], [4.426, 1.265, 16.172], [5.045, 6.676, 16.534], [4.528, 4.368, 23.717], [9.665, 2.172, 15.894], [9.836, 5.996, 18.068], [9.786, 1.976, 21.712], [2.781, 8.472, 23.296], [9.573, 0.946, 17.786], [6.316, 5.368, 18.376], [8.137, 1.009, 14.869], [8.282, 0.684, 20.051], [8.028, 4.369, 23.718], [7.201, 7.968, 17.777], [9.782, 9.946, 21.909], [8.108, 6.032, 20.001], [2.078, 9.126, 19.019], [6.279, 4.694, 21.904], [8.248, 4.686, 18.017], [9.3, 3.557, 14.406], [4.531, 7.175, 23.662], [2.779, 7.223, 21.709], [9.791, 7.226, 21.71], [4.778, 8.588, 19.129], [8.029, 5.808, 22.191], [0.91, 0.798, 19.97], [2.777, 4.696, 21.907], [8.03, 0.558, 22.196], [4.532, 9.617, 23.72], [8.029, 9.618, 23.721], [1.032, 9.622, 23.726], [2.932, 7.583, 19.716], [3.787, 4.625, 14.16], [6.747, 7.089, 16.321], [0.422, 9.198, 14.383], [6.263, 3.684, 14.381], [9.177, 9.267, 13.732], [1.101, 4.846, 18.062], [0.799, 1.347, 11.974], [0.992, 2.084, 14.975], [7.79, 4.217, 15.07], [0.698, 3.145, 13.064], [3.523, 9.312, 16.549], [3.549, 7.596, 16.454], [2.442, 1.038, 17.775], [6.358, 1.581, 15.797], [2.573, 0.682, 15.447], [1.095, 5.104, 14.321], [7.138, 8.102, 14.953], [7.9, 8.566, 20.056], [6.398, 0.231, 17.633], [4.207, 0.772, 19.869]]}, "structure_after_r2SCAN": {"cell_angstrom": [10.5, 10.5, 29.0], "elements": "Si Si Si O O Si O Si O O O O O Si O Si O Si O O O Si O O Si O O O O O Si Si Si O Si Si O Si O O O O Si O Si O O O O O Si Si O O O Si Si O O O Si O O Si O O O O O O O O O O Hf O Hf Hf Hf O O Hf O O O O O O Hf Hf O Hf Hf O O Hf Hf O O Hf Hf Hf O O O Hf O Hf O Hf Hf O O O O O Hf O O Hf O O O O O O O O O O Hf O O O O O Hf O O Hf O O O Hf O Al Al O O In O O Al In O Al O In In O O O O O", "tags": "01111111100001010101110111110010001100111110011111000000000100001001011121112222112112211221212212122121211122121112112211112121121122212122222111111111111111111111", "positions_angstrom": [[6.223, 4.49, 6.643], [6.362, 4.706, 9.614], [8.273, 2.625, 10.501], [4.713, 3.235, 12.066], [5.829, 5.65, 12.586], [1.123, 5.567, 10.908], [0.894, 5.066, 9.382], [0.047, 6.338, 13.398], [10.285, 5.809, 11.883], [4.187, 0.811, 5.992], [7.568, 8.087, 6.094], [6.368, 3.982, 8.171], [7.666, 4.291, 5.895], [2.476, 5.383, 14.801], [9.73, 7.758, 7.575], [4.685, 1.622, 12.046], [4.166, 2.169, 8.187], [8.215, 7.907, 13.705], [9.373, 4.705, 7.829], [8.553, 2.0, 11.98], [3.293, 1.13, 12.704], [1.98, 0.344, 12.046], [4.89, 8.663, 6.447], [7.484, 5.7, 15.844], [6.583, 6.677, 11.564], [7.298, 5.843, 10.353], [5.477, 7.705, 10.975], [8.252, 1.534, 9.329], [3.679, 10.112, 8.286], [10.27, 10.38, 7.303], [7.47, 0.112, 9.412], [9.988, 9.17, 8.317], [6.169, 7.696, 6.903], [6.127, 0.39, 8.468], [5.054, 7.312, 9.468], [5.046, 4.347, 13.191], [9.416, 6.224, 5.546], [9.2, 7.764, 6.04], [9.587, 3.506, 10.184], [1.83, 4.364, 11.71], [1.582, 10.192, 13.479], [9.098, 6.599, 14.108], [2.141, 8.43, 9.944], [8.571, 9.499, 8.994], [10.389, 3.931, 8.842], [3.546, 7.872, 9.229], [7.194, 10.31, 10.976], [6.85, 3.424, 10.53], [1.7, 7.086, 10.746], [7.692, 7.615, 12.222], [9.216, 4.729, 6.199], [3.746, 9.859, 6.666], [6.428, 7.874, 8.526], [5.076, 3.48, 6.037], [2.205, 9.547, 6.125], [0.645, 10.102, 5.97], [0.906, 2.618, 6.3], [0.977, 9.071, 8.937], [0.717, 1.18, 5.498], [4.997, 5.646, 9.471], [3.995, 2.358, 6.566], [5.842, 6.102, 6.605], [2.51, 2.918, 6.174], [4.596, 0.791, 8.949], [4.604, 1.042, 10.534], [0.59, 2.769, 7.92], [10.373, 3.712, 5.623], [2.4, 9.67, 10.992], [10.183, 8.895, 5.274], [2.514, 4.693, 16.29], [5.86, 1.038, 13.018], [2.663, 6.957, 14.83], [9.632, 4.856, 21.579], [8.125, 3.569, 19.224], [7.745, 0.426, 12.783], [0.712, 7.761, 13.468], [0.883, 0.721, 21.872], [6.132, 8.63, 22.969], [2.628, 3.383, 22.971], [6.132, 10.104, 21.58], [2.709, 6.819, 17.601], [9.583, 2.338, 19.262], [6.131, 2.131, 21.386], [9.926, 3.647, 17.123], [0.957, 6.589, 19.661], [4.38, 2.087, 23.344], [0.882, 2.092, 23.344], [3.589, 3.71, 18.57], [4.22, 5.326, 17.766], [9.632, 3.385, 22.971], [2.633, 10.106, 21.585], [9.515, 7.423, 19.314], [6.129, 3.382, 22.971], [0.559, 9.97, 15.776], [0.882, 7.34, 23.345], [9.635, 8.634, 22.973], [4.276, 10.525, 17.763], [2.632, 2.134, 21.386], [7.594, 3.185, 16.307], [4.381, 0.72, 21.871], [4.379, 5.968, 21.864], [7.919, 10.055, 18.278], [6.135, 7.38, 21.382], [4.33, 6.275, 19.656], [7.878, 2.087, 23.342], [0.71, 10.368, 17.76], [0.87, 3.539, 19.292], [2.5, 2.237, 19.284], [7.883, 7.337, 23.338], [0.881, 5.973, 21.868], [6.24, 7.386, 19.233], [0.878, 4.534, 23.398], [9.753, 9.036, 18.163], [4.309, 1.401, 15.933], [4.906, 6.827, 16.261], [4.38, 4.528, 23.392], [9.56, 2.288, 15.682], [9.674, 6.146, 17.747], [9.638, 2.136, 21.387], [2.632, 8.632, 22.971], [9.449, 1.077, 17.496], [6.156, 5.499, 18.09], [8.084, 1.067, 14.748], [8.156, 0.848, 19.733], [7.88, 4.529, 23.393], [7.122, 8.069, 17.487], [9.634, 10.106, 21.584], [7.953, 6.173, 19.684], [2.056, 9.341, 18.71], [6.131, 4.854, 21.579], [8.079, 4.833, 17.772], [9.156, 3.663, 14.173], [4.383, 7.335, 23.338], [2.63, 7.383, 21.384], [9.642, 7.386, 21.385], [4.651, 8.709, 18.787], [7.88, 5.968, 21.866], [0.766, 0.95, 19.654], [2.628, 4.856, 21.582], [7.881, 0.718, 21.871], [4.384, 9.777, 23.396], [7.88, 9.778, 23.397], [0.884, 9.782, 23.401], [2.795, 7.734, 19.395], [3.661, 4.68, 13.943], [6.603, 7.198, 16.058], [0.319, 9.256, 14.189], [6.113, 3.701, 14.234], [9.084, 9.327, 13.557], [0.953, 5.014, 17.798], [0.88, 1.416, 11.622], [0.844, 2.157, 14.702], [7.654, 4.299, 14.846], [0.513, 3.142, 12.798], [3.39, 9.446, 16.211], [3.412, 7.73, 16.139], [2.288, 1.213, 17.454], [6.248, 1.688, 15.565], [2.472, 0.794, 15.159], [0.952, 5.172, 14.166], [7.007, 8.205, 14.69], [7.748, 8.717, 19.76], [6.252, 0.321, 17.356], [4.063, 0.916, 19.552]]}, "run_times": ["melt and quench of 2 cells with the learned potential PET-MAD, 64 runs (164 atoms): 1,983 to 5,738 s each on 4 vCPUs (AMD EPYC, Intel Xeon).", "r²SCAN relaxation, 128 runs (164 atoms): 97 to 1,461 s each on 16 vCPUs (AMD EPYC, Intel Xeon).", "HSE06 single point, 4 runs (164 atoms): 412 to 609 s each on 16 vCPUs (AMD EPYC)."]}